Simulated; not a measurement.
{"material": "amorphous SiO₂/largely crystalline HfO₂ with an oxide layer of La, at 3.6×10¹⁴ cations/cm²", "family": "thinner and thicker dipole layers between amorphous silica and largely crystalline hafnia", "design": {"dopant": "La", "codopant": null, "share": 50, "cations": 4}, "added_cations_1e14_per_cm2": {"La": 3.63}, "method": "Learned potentials made this structure. NEP89 quenched the two films, and PET-MAD relaxed them, and then, with every mass set to 25 u, melted the middle of the stack at 5000 K, held it at 3200 K for 4.5 ps, cooled it to 1400 K in 9 ps and then to 100 K, and relaxed it. r²SCAN at 500 eV (PAW, Γ point, dipole correction) then relaxed it for up to 12 steps, towards 0.12 eV/Å. Atoms tagged 0 stayed where the potentials put them, and those tagged 2 moved as one body. The undoped stacks' and crystalline oxides' values were calculated beforehand in the DFT code, with the same PAW files. A threshold shift is the vacuum step of a blank, which is the same stack with a layer of HfO₂, less this stack's. The blank's layer has as many cations as this one. What HSE06 adds to the blank is taken from a blank with eight. No cell was tested for whether bonds still join the silica to the hafnia.", "check_against_measurements": "At this dose the method failed its check. With La, Al and Y, mean shifts from the blank were 0.165 V off, where predicting no shift gives 0.166, though the three came out in the measured order. From the stack with no layer, which wasn't the check's zero, they were 0.05 V off. The measured values were interpolated or scaled from other doses, and the other elements and quantities are unchecked at this one. Measured with La alone, in other stacks: −55 mV for each 10¹⁴/cm² (Suarez-Segovia et al., IEEE Electron Device Letters), and −0.35 V from a cap of unknown dose (Sato et al., VLSI Symposium 2008).", "limits": "There is no silicon channel, gate metal or fixed charge, and the layer was put at the interface by hand. The potentials have no explicit long-range electrostatics. PET-MAD's energies favour large dipoles more than r²SCAN's do, so it probably exaggerates differences between layers. The slab's free faces can set its gap. The melt's height is fixed by an assumed volume for each oxide, which the added thickness mostly repeats.", "note": "This is one small glass. Its step scatters from glass to glass by 0.6 to 1.2 V, depending on the layer, so only the mean of many is a prediction. A state's shares are as the DFT code divides it among the atoms, and another division would give other shares.", "zero_of_the_shifts": "The blank only adds HfO₂ to HfO₂, which should shift nothing, yet its vacuum step lies 0.21 ± 0.05 V from that of the stack with no layer, for an unknown cause. So the zero of these shifts is unsure by about that much, and those from the blank were mostly more negative than the measured ones.", "threshold_shift_of_all_cells_V": {"mean": -0.358, "standard_error": 0.069, "cells": 128, "mean_from_the_stack_with_no_layer": -0.145}, "r2SCAN": {"vacuum_step_hafnia_less_silica_eV": -2.135, "slab_gap_eV": 1.962, "highest_filled_state_shares": {"O": 0.93, "Si": 0.07, "Hf": 0.0, "La": 0.0}, "lowest_empty_state_shares": {"O": 0.38, "Si": 0.0, "Hf": 0.46, "La": 0.16}, "threshold_shift_V": 0.963, "largest_force_left_eV_per_angstrom": 0.089, "dopants": {"La": {"effective_coordination_number": 5.32, "oxygen_bond_angstrom": 2.465, "share_of_its_oxygens_on_Si": 0.45, "share_of_its_oxygens_on_Hf": 0.82}}, "Si_O_Si_bridges": 41, "oxygens_on_one_Si": 14, "O_O_bonds": 0}, "structure_from_the_learned_potentials": {"cell_angstrom": [10.5, 10.5, 28.0], "elements": "O Si O Si O O O Si O O Si Si O O Si Si O Si O Si O O O O O O Si O O Si Si O Si O O O O O O O O O Si O Si Si Si Si O O O O O O O O Si Si O O O O Si Si O O Si O O O O Si O O Hf O Hf O O O O O O O Hf Hf O Hf O O O O O O O O O O O Hf O Hf O O O Hf Hf O Hf O Hf O O O O Hf O O O O O Hf Hf Hf O Hf O Hf O O O O O Hf Hf O Hf Hf Hf O Hf O Hf O La La O La O O La O O O", "tags": "1001101011100111000101100011100111001000000110010111100010001011001111101211211111111112221221112222222121112221222121212221111122212112222111221111111111", "positions_angstrom": [[6.195, 1.286, 12.15], [8.084, 5.656, 6.589], [2.458, 1.23, 7.785], [2.774, 2.44, 11.441], [7.764, 6.663, 10.425], [4.621, 7.228, 5.494], [4.787, 6.346, 9.834], [8.967, 0.831, 7.173], [5.079, 6.02, 14.682], [6.102, 8.47, 10.718], [6.096, 6.807, 10.692], [7.81, 8.662, 6.79], [7.625, 8.585, 8.424], [7.644, 7.061, 13.959], [1.477, 7.407, 12.386], [6.748, 9.352, 9.515], [8.011, 5.58, 8.217], [2.859, 3.557, 5.756], [8.404, 7.239, 6.262], [1.583, 5.357, 14.55], [5.014, 1.647, 7.232], [0.038, 7.775, 13.14], [9.316, 4.655, 10.404], [6.356, 9.006, 6.158], [0.539, 3.223, 7.953], [4.599, 8.04, 7.957], [5.808, 2.555, 11.202], [6.987, 3.661, 11.278], [1.652, 6.68, 15.554], [5.016, 5.669, 5.908], [3.93, 6.607, 8.384], [7.891, 10.232, 10.296], [1.202, 7.472, 9.236], [1.675, 3.018, 12.434], [9.648, 1.973, 6.224], [4.716, 5.544, 7.486], [2.37, 2.76, 9.903], [10.43, 6.488, 8.941], [6.643, 5.344, 5.824], [5.637, 10.237, 8.747], [2.336, 6.854, 8.141], [2.965, 3.714, 7.367], [6.07, 1.26, 8.379], [9.001, 2.1, 10.367], [6.402, 6.057, 13.727], [10.417, 3.417, 6.435], [4.815, 8.59, 6.428], [2.947, 10.198, 13.033], [9.85, 0.458, 8.468], [10.082, 0.019, 11.416], [2.105, 0.273, 14.35], [4.309, 3.016, 11.661], [1.54, 7.094, 10.824], [3.967, 4.629, 5.161], [7.546, 1.38, 7.731], [0.984, 8.976, 9.033], [5.633, 0.821, 13.619], [3.644, 0.997, 6.643], [3.87, 9.921, 6.213], [9.304, 4.615, 6.204], [5.867, 6.284, 12.196], [1.226, 3.705, 5.452], [8.966, 5.927, 9.469], [8.61, 3.446, 11.179], [8.76, 9.914, 6.385], [3.258, 1.998, 5.396], [9.347, 0.532, 10.047], [9.19, 9.395, 14.819], [5.796, 2.168, 9.655], [9.161, 3.306, 12.694], [2.441, 8.71, 12.702], [2.073, 2.758, 8.32], [3.257, 1.413, 17.662], [3.345, 9.161, 21.017], [7.191, 0.643, 18.759], [8.732, 8.153, 19.279], [1.593, 8.046, 21.303], [3.313, 9.345, 17.222], [9.809, 7.22, 17.115], [8.925, 1.854, 14.951], [7.072, 9.296, 17.502], [1.284, 10.485, 18.75], [0.748, 9.225, 16.45], [1.416, 7.749, 19.094], [3.554, 10.206, 18.987], [3.42, 3.328, 18.345], [5.89, 6.087, 17.666], [10.344, 0.133, 22.406], [8.592, 4.231, 22.832], [5.091, 4.23, 22.839], [7.973, 4.12, 16.493], [8.595, 1.425, 22.781], [1.596, 9.485, 22.829], [8.133, 5.507, 18.826], [5.22, 3.271, 19.216], [2.451, 5.062, 18.065], [10.343, 9.161, 21.016], [8.592, 9.483, 22.831], [5.093, 6.674, 22.782], [3.345, 5.381, 22.408], [10.34, 1.384, 20.821], [3.345, 0.13, 22.408], [1.59, 6.675, 22.774], [9.188, 0.096, 17.967], [1.589, 1.426, 22.778], [10.427, 8.867, 18.364], [10.485, 1.621, 18.593], [5.072, 2.093, 14.413], [6.844, 0.131, 22.408], [3.346, 3.911, 21.017], [8.592, 2.795, 21.306], [4.995, 8.148, 19.181], [6.839, 3.912, 21.018], [3.345, 1.384, 20.826], [5.094, 9.482, 22.835], [2.029, 0.32, 16.418], [6.838, 6.635, 20.826], [0.02, 4.825, 14.748], [6.841, 9.162, 21.016], [4.779, 3.869, 16.822], [10.343, 6.633, 20.821], [8.592, 8.046, 21.305], [6.842, 5.38, 22.41], [8.704, 3.841, 14.713], [2.726, 4.262, 14.891], [8.04, 0.256, 15.9], [0.636, 1.703, 16.702], [10.423, 7.816, 15.341], [1.596, 4.233, 22.831], [3.344, 6.634, 20.824], [5.097, 1.425, 22.784], [6.855, 10.486, 14.291], [8.595, 6.672, 22.775], [4.693, 4.014, 14.912], [6.793, 4.289, 18.049], [10.344, 3.909, 21.016], [5.093, 8.044, 21.307], [1.595, 2.795, 21.304], [10.344, 5.381, 22.405], [6.852, 4.468, 13.99], [6.879, 7.555, 18.588], [6.979, 1.524, 17.069], [5.092, 2.794, 21.308], [6.842, 1.386, 20.824], [8.343, 8.859, 12.68], [10.46, 5.497, 18.722], [1.458, 2.915, 19.195], [0.215, 1.511, 13.143], [5.307, 0.343, 19.136], [1.931, 6.017, 13.102], [3.53, 6.932, 17.482], [8.601, 2.468, 19.129], [4.506, 10.17, 13.412], [2.715, 0.795, 11.826]]}, "structure_after_r2SCAN": {"cell_angstrom": [10.5, 10.5, 28.0], "elements": "O Si O Si O O O Si O O Si Si O O Si Si O Si O Si O O O O O O Si O O Si Si O Si O O O O O O O O O Si O Si Si Si Si O O O O O O O O Si Si O O O O Si Si O O Si O O O O Si O O Hf O Hf O O O O O O O Hf Hf O Hf O O O O O O O O O O O Hf O Hf O O O Hf Hf O Hf O Hf O O O O Hf O O O O O Hf Hf Hf O Hf O Hf O O O O O Hf Hf O Hf Hf Hf O Hf O Hf O La La O La O O La O O O", "tags": "1001101011100111000101100011100111001000000110010111100010001011001111101211211111111112221221112222222121112221222121212221111122212112222111221111111111", "positions_angstrom": [[6.403, 1.457, 12.062], [8.084, 5.656, 6.589], [2.458, 1.23, 7.785], [2.965, 2.496, 11.366], [7.824, 6.694, 10.426], [4.621, 7.228, 5.494], [4.822, 6.356, 9.829], [8.967, 0.831, 7.173], [5.337, 6.23, 14.693], [6.132, 8.48, 10.709], [6.136, 6.826, 10.675], [7.81, 8.662, 6.79], [7.625, 8.585, 8.424], [7.844, 7.22, 13.817], [1.81, 7.44, 12.217], [6.764, 9.366, 9.514], [8.011, 5.58, 8.217], [2.859, 3.557, 5.756], [8.404, 7.239, 6.262], [1.946, 5.433, 14.381], [5.014, 1.647, 7.232], [0.404, 7.828, 13.018], [9.419, 4.681, 10.353], [6.356, 9.006, 6.158], [0.539, 3.223, 7.953], [4.599, 8.04, 7.957], [5.924, 2.691, 11.124], [7.084, 3.808, 11.175], [1.984, 6.738, 15.422], [5.016, 5.669, 5.908], [3.93, 6.607, 8.384], [7.938, 10.214, 10.3], [1.212, 7.485, 9.185], [1.896, 2.963, 12.435], [9.648, 1.973, 6.224], [4.716, 5.544, 7.486], [2.457, 2.855, 9.875], [10.43, 6.488, 8.941], [6.643, 5.344, 5.824], [5.637, 10.237, 8.747], [2.336, 6.854, 8.141], [2.965, 3.714, 7.367], [6.07, 1.26, 8.379], [8.922, 2.13, 10.216], [6.611, 6.214, 13.669], [10.417, 3.417, 6.435], [4.815, 8.59, 6.428], [3.31, 10.248, 12.755], [9.85, 0.458, 8.468], [10.139, 0.138, 11.375], [2.52, 0.359, 14.07], [4.455, 3.178, 11.635], [1.71, 7.019, 10.701], [3.967, 4.629, 5.161], [7.546, 1.38, 7.731], [0.984, 8.976, 9.033], [5.904, 0.864, 13.487], [3.644, 0.997, 6.643], [3.87, 9.921, 6.213], [9.304, 4.615, 6.204], [5.939, 6.303, 12.185], [1.226, 3.705, 5.452], [8.987, 5.94, 9.446], [8.687, 3.466, 11.076], [8.76, 9.914, 6.385], [3.258, 1.998, 5.396], [9.355, 0.579, 10.015], [9.708, 9.704, 14.528], [5.816, 2.228, 9.609], [9.299, 3.267, 12.548], [2.762, 8.767, 12.449], [2.073, 2.758, 8.32], [3.97, 1.713, 17.41], [4.084, 9.598, 20.7], [7.85, 0.929, 18.554], [9.4, 8.623, 19.001], [2.332, 8.483, 20.986], [4.021, 9.635, 16.847], [10.351, 7.684, 16.879], [9.332, 2.059, 14.861], [7.759, 9.567, 17.172], [1.985, 10.907, 18.427], [1.405, 9.61, 16.192], [2.112, 8.191, 18.806], [4.241, 10.477, 18.619], [4.145, 3.649, 18.106], [6.69, 6.26, 17.442], [11.083, 0.57, 22.088], [9.331, 4.668, 22.515], [5.83, 4.667, 22.522], [8.638, 4.404, 16.325], [9.334, 1.862, 22.464], [2.334, 9.922, 22.512], [8.989, 5.903, 18.621], [5.97, 3.581, 18.928], [3.287, 5.477, 17.862], [11.082, 9.598, 20.699], [9.331, 9.92, 22.514], [5.832, 7.111, 22.465], [4.084, 5.818, 22.091], [11.079, 1.821, 20.504], [4.084, 0.567, 22.091], [2.329, 7.112, 22.457], [9.853, 0.492, 17.789], [2.328, 1.863, 22.461], [11.101, 9.304, 18.109], [11.172, 2.027, 18.235], [5.254, 2.052, 14.365], [7.582, 0.568, 22.091], [4.085, 4.348, 20.7], [9.331, 3.232, 20.989], [5.78, 8.417, 18.844], [7.578, 4.349, 20.701], [4.084, 1.821, 20.509], [5.833, 9.919, 22.518], [2.744, 0.661, 16.108], [7.577, 7.072, 20.509], [0.418, 4.835, 14.464], [7.58, 9.6, 20.699], [5.281, 4.079, 16.521], [11.082, 7.07, 20.504], [9.331, 8.483, 20.988], [7.581, 5.817, 22.093], [9.077, 4.005, 14.494], [3.09, 4.353, 14.757], [8.408, 0.38, 15.678], [1.336, 2.034, 16.357], [11.038, 8.21, 15.141], [2.335, 4.67, 22.514], [4.084, 7.071, 20.507], [5.836, 1.862, 22.467], [7.19, 10.61, 14.13], [9.334, 7.109, 22.458], [5.039, 4.067, 14.667], [7.723, 4.541, 18.004], [11.083, 4.346, 20.699], [5.832, 8.481, 20.99], [2.334, 3.232, 20.987], [11.083, 5.818, 22.088], [7.082, 4.622, 13.938], [7.649, 7.77, 18.314], [7.526, 1.764, 16.888], [5.831, 3.231, 20.991], [7.581, 1.823, 20.507], [8.696, 8.844, 12.449], [11.397, 5.951, 18.38], [2.134, 3.339, 18.859], [0.431, 1.487, 13.18], [5.987, 0.58, 18.959], [2.368, 6.117, 12.969], [4.463, 7.13, 16.918], [9.281, 2.965, 18.811], [4.861, 10.152, 13.193], [3.112, 0.841, 11.56]]}, "run_times": ["melt and quench of 2 cells with the learned potential PET-MAD, 64 runs (154 atoms): 1,943 to 4,357 s each on 4 vCPUs (AMD EPYC, Intel Xeon).", "r²SCAN relaxation, 128 runs (154 atoms): 103 to 865 s each on 16 vCPUs (AMD EPYC, Intel Xeon).", "HSE06 single point, 4 runs (154 atoms): 361 to 417 s each on 16 vCPUs (AMD EPYC)."]}